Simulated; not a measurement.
{"step": "RhCl(CO)2* → Rh(CO)2* + Cl*", "covered_by": "Al*, 16 in the cell, or 15.8 a nm²", "face": "RhAl(110)", "about": "Part of a network of reactions for the thermal atomic layer deposition of RhAl on itself. The slab was cut from the crystal at rev-vdW-DF2's lattice (a = 2.990 Å), and is 6.4 Å thick, with its lowest 50% of atoms held and Al and Rh outermost. In rev-vdW-DF2 it had the lowest surface energy of 8 endings of 5 low-index faces that aren't polar, each in its smallest cell, at chemical potentials midway between those of the film's equilibria with its two neighbouring solids. In rev-vdW-DF2's tests of this slab with Cl, CO and an adatom, a finer k-mesh than the energies' moved an energy of adsorption by up to 0.04 eV (2.3%), a wider cell (where the site was the same) by 0.009 eV (0.5%), and more held layers by 0.06 eV (3.7%), where the percentages are of those energies' mean size.", "method": "Plane-wave PAW DFT in our DFT code. rev-vdW-DF2 made the structures and vibrations, from starts that learned potentials proposed, and r²SCAN+rVV10, optB88-vdW and RPBE are single points on those structures. optB88-vdW is close kin to rev-vdW-DF2, so their agreement shows little. RPBE has no dispersion, so it binds large fragments too weakly, to the slab and to each other. A star marks what is adsorbed. Energies are electronic, with no zero-point energy unless they say so. PET-MAD ran with D3 dispersion. The slab is Al32Rh32, with its lowest 32 atoms held, in a cell of 1.01 nm² by 25 Å, with a dipole correction. Its k-mesh is 2×2 shifted for structures and 3×3 for energies, which are extrapolated from a Gaussian smearing of 0.2 eV. Each energy had a search for lower electronic states. rev-vdW-DF2's also tested for a magnet, and the other methods have spin only where it found one. In a bond or a structure the slab's atoms are marked (s) and the layer's (l), and z is from the slab's highest atom under the layer alone. Atoms count as bonded within 1.22 times the sum of their covalent radii plus 0.1 Å, and hollows of different stacking aren't told apart. Wavenumbers are with the slab held still, so by the reduced mass the stretch of a bond to one of its atoms is too low, by up to about half where that atom is much the lighter. The layer is held still too, so the stretch of a heavy atom's bond to one of its light atoms can be several times too low. The layer serves as the surface. Its atoms stay near their places in the lowest arrangement found in which all touch the slab, and none of the slab's moves by over about 1.8 Å. Each energy is taken against that layer alone. Whatever the equation names is added to the whole layer. Whether such a layer would form, or last at a process's temperature, isn't tested here. Each reactant and product is at its lowest found, in a cell of its own with the whole layer.", "the_layer_alone_in_rev-vdW-DF2": {"copies_by_their_bonds": {"Al to 1 Al and 1 Rh": 4, "Al to 1 Al and 2 Rh": 4, "Al to 2 Al and 1 Rh": 4, "Al to 2 Al": 2, "Al to 2 Al and 2 Rh": 2}, "contacts_of_bonding_length_between_copies": {"Al–Al": 48}}, "search": "The learned potential PET-MAD began 18 scans and 40 guesses with the bonds half made, and refined the lowest. DFT tried 4 of its lowest paths, and a lower one may exist. Moves between sites are taken to be faster than the step.", "known_errors": ["Against 15 barriers of small molecules on Ru, Rh, Ir and NiAl, derived from measurements (three are those of functionals that match molecular beams, one of them RPBE), the mean absolute error was 0.41 eV (46% of the mean size) in rev-vdW-DF2, 0.50 (55%) in r²SCAN+rVV10, 0.35 (39%) in optB88-vdW and 0.16 (18%) in RPBE. On average rev-vdW-DF2 put the 7 from the gas 0.56 eV (77%) too low, the 5 splittings on the surface 0.29 eV (31%) too low and the 3 recombinations 0.28 eV (22%) too high. In rev-vdW-DF2, 29 differences between them of over 0.2 eV (0.87 on average) were 58% off, and 86% had the right sign. So rev-vdW-DF2 missed our pass mark (0.2 eV and 25%, with differences under 50% off and 85% right in sign). RPBE met it. Trends between faces are barely tested. No measured case had a halogen, a precursor or a large ligand, or was on Mo or a silicide.", "In all 26 whole reactions that were checked against tabulated enthalpies (of metal halides, carbonyls and RuO₄), all four methods put the way from the gaseous precursor to the film too far uphill, by a mean 1.6 to 1.9 eV a molecule (47% to 57% of the mean size). Their spread doesn't show this error, and how it's shared among the steps is unknown.", "That check is of clean faces. Among spectators only two values were checked, water's binding among O on Ru and CO's barrier to burning among O on Rh (with 0.44 of a layer, against the measured 0.5), and the mean absolute error was 0.18 eV (20% of the mean size) in rev-vdW-DF2, 0.33 (37%) in r²SCAN+rVV10, 0.18 (21%) in optB88-vdW and 0.27 (30%) in RPBE. These are too few for a pass.", "A lower arrangement may exist. A fragment that is no step's reactant has seldom had such a start.", "Of 161 random states and tops on covered faces, a search twice as long from another seed found one lower by over 0.1 eV for 29 (18%), by 1.12 eV at most, and only a higher one for 25. It found one for 1 of the 2 that had none.", "In 14 random cases with no spin in the narrower cells, VASP's r²SCAN+rVV10 gave the saddles' heights over their two ends within 0.008 eV of this program's on average (1.0% of their mean size), and 0.04 eV at worst."], "outcome": "On the lowest proposed path DFT found no saddle, and its start relaxed straight to the products. The top is no stationary point: DFT relaxed it with its reacting coordinates held where PET-MAD's path was highest, and with springs on any other bond within the adsorbate that was about to part.", "in_rev-vdW-DF2": {"apart": {"RhCl(CO)2*": "Rh to 4 Al; Cl to 1 Al"}, "along_the_path": {"top": {"eV_against_the_top_on_the_structures_mesh": 0.0, "parting_Rh1–Cl6_Å": 3.12, "bonded": "Rh to 4 Al; C to 3 Al; O to 2 Al; Cl to 1 Al"}, "after": {"eV_against_the_top_on_the_structures_mesh": -0.2, "parting_Rh1–Cl6_Å": 3.99, "bonded": "Rh to 4 Al; C to 3 Al; O to 2 Al; Cl to 1 Al"}}, "at_the_top": {"bonds_to_the_slab_Å": {"Rh1–Al(l)": [2.43, 2.53, 2.53, 2.54], "C2–Al(l)": [2.0, 2.05, 2.37], "O3–Al(l)": [1.86, 1.89], "Cl6–Al(l)": [2.15]}, "own_bonds_Å": {"Rh1–C2": 2.12, "C2–O3": 1.5, "Rh1–C4": 1.91, "C4–O5": 1.15}, "bader_charge_e": "not given, as its basins were doubtful", "work_function_eV": {"the_layer_alone": 4.21, "with_it": 5.09}, "wavenumbers_cm-1": "12 35 46 66 124 140 160 305 310 340 369 385 423 427 474 550 703 1979", "structure_Å": "Rh1 0.00 0.00 3.69; C2 -1.89 0.96 3.62; O3 -3.02 0.00 3.47; C4 0.03 -1.13 5.24; O5 0.09 -1.80 6.18; Cl6 1.31 2.14 5.55; Al(l) -0.06 -2.03 2.36; Al(l) 1.89 -0.35 2.04; Al(l) -0.96 1.48 1.87; Al(l) 1.44 2.06 3.40; Al(l) -3.77 1.14 2.20; Al(l) -2.22 2.92 3.87; Al(l) -2.75 -1.33 2.15"}}, "notes": ["The clean face's top is no saddle.", "Where a top lies below the reactants or the products, the barrier is only the rise to the higher of those."], "doubts": ["Some of these results are doubtful; see the notes after them."], "notes_on_the_results": {"doubts": ["RhCl(CO)2* moves an atom of the slab or the layer by 0.84 Å, so it doesn't simply lie on the face as that was cut.", "In rev-vdW-DF2 5 of 6 starts of RhCl(CO)2* didn't stay as they were. The lowest of those became Rh(CO)2* + Cl*, 1.17 eV below the given state, which may be short-lived.", "On PET-MAD 30 of 112 starts of RhCl(CO)2* broke up, so it may split as it lands. Its state is only the lowest that stayed whole.", "The top moves an atom of the slab or the layer by 1.48 Å, so it doesn't simply lie on the face as that was cut."]}, "run_times": ["a search for a fragment's layers with the learned potential PET-MAD (84 atoms): 952 s on 16 vCPUs (AMD EPYC).", "anneals by molecular dynamics, and relaxations with a learned potential, and not DFT (80 atoms): 127 s on one shared H100.", "relaxations with a learned potential, and not DFT (80 atoms): 1 s on one shared H100.", "rev-vdW-DF2 relaxation of a slab in our DFT code, 3 runs (80 atoms): 39 to 140 s each on 16 vCPUs (AMD EPYC, Intel Xeon).", "rev-vdW-DF2 single point on a slab in our DFT code, with a search for lower electronic states, 4 runs (80 to 86 atoms): 18 to 257 s each on 16 vCPUs (AMD EPYC, Intel Xeon).", "a search for a fragment's poses with the learned potential PET-MAD (86 atoms): 1,360 s on 16 vCPUs (AMD EPYC).", "a search for a step's saddles with the learned potential PET-MAD (86 atoms): 2,395 s on 16 vCPUs (Intel Xeon).", "rev-vdW-DF2 search for a saddle and its ends in our DFT code, with the learned potential PET-MAD choosing the steps (86 atoms): 2,372 s on 16 vCPUs (Intel Xeon).", "r²SCAN+rVV10 single point on a slab in our DFT code, with a search for lower electronic states, 2 runs (80 to 86 atoms): 91 to 95 s each on 16 vCPUs (AMD EPYC).", "optB88-vdW single point on a slab in our DFT code, with a search for lower electronic states, 2 runs (80 to 86 atoms): 45 to 57 s each on 16 vCPUs (Intel Xeon).", "RPBE single point on a slab in our DFT code, with a search for lower electronic states, 2 runs (80 to 86 atoms): 28 to 141 s each on 16 vCPUs (AMD EPYC, Intel Xeon).", "rev-vdW-DF2 force constants of an adsorbate by finite differences in our DFT code (86 atoms): 431 s on 16 vCPUs (AMD EPYC)."]}